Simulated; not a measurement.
{"subject": "Diffusion of one Al adatom at a B step (with a triangular microfacet) of Pt(111)", "series": ["Adatoms at a B step (with a triangular microfacet) of Pt(111), in which the adatom changes", "Al adatoms at a B step (with a triangular microfacet) of metals' close-packed faces, in which the substrate's metal changes"], "substrate": "The cell has Pt₉₆ and one adatom, in 11.08 × 13.00 Å at 90°, and is 25.1 Å high. It was cut from the fcc crystal (a = 3.918 Å in PBEsol), with close-packed rows along x, and its lowest 48 atoms are held. The slab is the vicinal (3 3 2) face, whose straight steps have no kinks and lie only five or six rows apart. The clean slab was relaxed in each semilocal method, also from one random shake, which found nothing lower by over 0.02 eV. No other reconstruction was tried, whatever the real face does.", "method": {"PBEsol": "Plane-wave PAW in the DFT code, with a cutoff of 420 eV (the middle of a smooth one), 3 × 3 k-points centred on Γ, Gaussian smearing of 0.15 eV extrapolated to zero, and a dipole correction. Sites and saddles were run without spin, unless a test of each found a lower magnetic state. Each site and saddle is converged to 0.03 eV/Å on DFT's own forces, and each saddle's DFT curvature along its path is negative or nearly zero, unless a doubt says otherwise. Forces had an SCF tolerance of 1e-6 eV an atom, which is looser than the default. Each energy had the default, and the program's search for lower electronic states. In a magnetic slab that search keeps the order of the slab's moments.", "r²SCAN+rVV10": "Converged in the same way at its own lattice constant (+0.2%), with a cutoff of 570 eV. Its points began at PBEsol's, and it had no search of its own for other sites or paths.", "RPBE": "Converged in the same way at its own lattice constant (+1.9%), with a cutoff of 420 eV. Its points began at PBEsol's, and it had no search of its own for other sites or paths.", "search": "The learned potential PET-MAD-S v1.6.0, corrected to this case's 34 PBEsol points, proposed the structures. From 18 unlike places it found 8 sites and traced 6 paths between sites, and 3 exchanges with one surface atom, of which DFT followed the lowest if it came within about 0.6 eV of the hops. Every energy here is DFT's, but which sites a saddle joins, and the stability of each point in other directions, rest on that corrected potential.", "left_out": "The energies have no zero-point or thermal part, and no spin–orbit coupling. The cell is neutral, and the surface has no defects but those named."}, "known_errors": ["Against 5 measured barriers along steps, r²SCAN+rVV10's median error is 35% (0.27 eV), and against 10 measured Ehrlich–Schwoebel barriers it is 0.15 eV (120% of their mean size), with 0.68 eV the worst. PBEsol's are 39% and 136%, and RPBE's 30% and 98%. Always guessing the median measured value would err by 18% and 0.05 eV (44%), so both miss our marks. It was noticed afterwards that one measured descent probably counts from a trap at the step's brink. Counted so, r²SCAN+rVV10's median error falls to 0.10 eV (85%), which still misses. Real steps have kinks, at which descent can be easier. On flat faces, mostly of metals, r²SCAN+rVV10's barriers have a median error of 26% against 87 measurements, which misses our mark of 20%.", "Against 26 measured adsorption energies of metal atoms, nearly all on metals, r²SCAN+rVV10's median error is 26% (0.53 eV; always guessing the measured median gives 15%), and it binds too strongly in 21. That misses our mark of 10%.", "A harder search from other starts, begun on another potential, was made for 7 random cases of this sort (1 slower one had not ended, and may do worse). It changed none of 27 barriers by over 0.03 eV, and 1 more had a value in only one of the searches. Rearranged structures are only met by chance, and it met one over 0.1 eV below the usual search's lowest in none of those cases.", "In 4 random cases at steps, one more layer with a finer k-mesh and more vacuum changed barriers by a mean of 0.02 eV (4% of their mean size) and at most 0.05 eV, and adsorption energies by a mean of 0.01 eV (1% or less of their mean size) and at most 0.01 eV. It changed one case's Ehrlich–Schwoebel barriers by more, from +0.09 to -0.06 eV by a hop, and from -0.07 to -0.16 by exchange. Wider terraces weren't tried. "], "meanings": "An adsorption energy is from the clean slab and the free atom, and is negative where the atom binds. The terrace's hop runs along the step, between the first and second rows behind the edge's own. A barrier for descending counts from the lowest site at the brink, or from the terrace's if the brink has none. An Ehrlich–Schwoebel barrier is the descent's saddle less that of the terrace's hop. In an exchange the adatom takes the place of an atom of the edge, and pushes it out to the step's foot. Exchange on the terrace and along the foot isn't covered, though on some (100) faces it is the terrace's easier move.", "doubts": ["Some of these results are doubtful; see the notes after them."], "energies_eV": {"barrier for hopping on the terrace": {"PBEsol": 0.259, "r²SCAN+rVV10": 0.283, "RPBE": 0.25}, "barrier for hopping along the step's foot": {"PBEsol": 0.266, "r²SCAN+rVV10": 0.239, "RPBE": 0.209}, "barrier for descending by a hop": {"PBEsol": 0.394, "r²SCAN+rVV10": 0.419, "RPBE": 0.363}, "Ehrlich–Schwoebel barrier, by a hop": {"PBEsol": 0.191, "r²SCAN+rVV10": 0.208, "RPBE": 0.18}, "barrier for descending by exchange": {"PBEsol": 0.38, "r²SCAN+rVV10": 0.333, "RPBE": 0.302}, "Ehrlich–Schwoebel barrier, by exchange": {"PBEsol": 0.177, "r²SCAN+rVV10": 0.122, "RPBE": 0.119}, "energy at the step's foot, from the terrace": {"PBEsol": -0.86, "r²SCAN+rVV10": -0.837, "RPBE": -0.703}, "adsorption energy at the step's foot": {"PBEsol": -6.009, "r²SCAN+rVV10": -6.043, "RPBE": -5.083}}, "agreement_between_methods": ["The barrier for hopping along the step's foot spans 0.057 eV among these 3 methods, or 24% of their mean size.", "The adsorption energy at the step's foot spans 0.960 eV among these 3 methods, or 17% of their mean size.", "Of descent by a hop and descent by exchange, descent by exchange is lower in r²SCAN+rVV10 and RPBE, while the two lie within 0.02 eV in PBEsol.", "They agree on the sign of each energy that more than one of them gives."], "rates_per_second": {"about": "At 25, 100, 250 and 400 °C, for crossing one copy of that saddle from the site that its barrier counts from, by transition-state theory with no tunnelling or recrossing. Every method takes PBEsol's prefactors, which treat the adatom alone, on a held slab, as a quantum harmonic oscillator. The prefactors haven't been checked against measurements, and an error of 0.1 eV in a barrier changes a rate 49-fold at 25 °C and 5.6-fold at 400 °C.", "hopping on the terrace": {"prefactor": "4.5e12, 4.5e12, 4.5e12, 4.5e12 (from vibrations of 5.4, 6.1 and 9.8 THz at the site, and 7.5 and 9.7 THz across the saddle)", "PBEsol": "1.9e8, 1.4e9, 1.4e10, 5.1e10", "r²SCAN+rVV10": "7.4e7, 6.8e8, 8.4e9, 3.4e10", "RPBE": "2.7e8, 1.9e9, 1.7e10, 6.0e10", "fastest_over_slowest": "3.6, 2.8, 2.1, 1.8"}, "hopping along the step's foot": {"prefactor": "2.9e12, 2.9e12, 3.0e12, 3.0e12 (from vibrations of 4.1, 7.3 and 9.4 THz at the site, and 8.1 and 11.6 THz across the saddle)", "PBEsol": "9.2e7, 7.5e8, 8.2e9, 3.1e10", "r²SCAN+rVV10": "2.6e8, 1.7e9, 1.5e10, 4.9e10", "RPBE": "8.5e8, 4.4e9, 2.9e10, 8.2e10", "fastest_over_slowest": "9.2, 5.9, 3.5, 2.7"}, "descending by a hop": {"prefactor": "4.4e12, 4.4e12, 4.4e12, 4.4e12 (from vibrations of 5.3, 6.3 and 9.7 THz at the site, and 7.7 and 9.6 THz across the saddle)", "PBEsol": "9.7e5, 2.1e7, 7.0e8, 4.9e9", "r²SCAN+rVV10": "3.7e5, 9.7e6, 4.0e8, 3.2e9", "RPBE": "3.2e6, 5.5e7, 1.4e9, 8.4e9", "fastest_over_slowest": "8.8, 5.7, 3.5, 2.6"}, "descending by exchange": {"prefactor": "4.5e12, 4.5e12, 4.5e12, 4.5e12 (assumed to be that for hopping on the terrace, so these rates may be tenfold off or more)", "PBEsol": "1.7e6, 3.3e7, 9.8e8, 6.4e9", "r²SCAN+rVV10": "1.1e7, 1.4e8, 2.8e9, 1.4e10", "RPBE": "3.5e7, 3.7e8, 5.5e9, 2.4e10", "fastest_over_slowest": "21, 11, 5.6, 3.8"}}, "sites_and_saddles_in_PBEsol": {"terrace site": {"nearest_neighbours_A": "2 Pt at 2.40, 1 Pt at 2.43", "distance_beyond_the_edge's_row_A": -2.98, "height_over_the_edge's_row_A": 2.01, "most_displaced_atom_of_the_slab": "Pt, by 0.12 Å", "adatom's_Bader_charge_e": 1.42, "adatom's_Hirshfeld_moment_muB": 0.0, "change_in_the_work_function_eV": -0.41, "atoms_around_the_adatom_A": "Al 0.00 0.00 0.00; Pt 1.45 1.00 -1.63; Pt -1.45 1.00 -1.63; Pt 0.00 -1.34 -2.02; Pt 0.00 3.29 -1.46; Pt 2.80 -1.31 -2.11; Pt -2.80 -1.31 -2.11"}, "saddle on the terrace": {"energy_over_the_terrace_site_eV": 0.259, "nearest_neighbours_A": "1 Pt at 2.35, 1 Pt at 2.36", "distance_beyond_the_edge's_row_A": -3.44, "height_over_the_edge's_row_A": 2.01, "most_displaced_atom_of_the_slab": "Pt, by 0.15 Å", "adatom's_Bader_charge_e": 1.34, "adatom's_Hirshfeld_moment_muB": 0.0, "change_in_the_work_function_eV": -0.39, "adatom's_rough_share_of_the_motion_along_the_path": 0.89, "atoms_around_the_adatom_A": "Al 0.00 0.00 0.00; Pt -0.72 1.54 -1.62; Pt 0.78 -0.91 -2.03; Pt 2.08 1.41 -1.51; Pt -2.04 -0.85 -1.92; Pt -0.67 -3.15 -2.43; Pt 0.74 3.77 -1.38; Pt -3.47 1.46 -1.64; Pt 3.52 -0.85 -2.03; Pt -0.67 0.39 -4.13"}, "site at the brink": {"energy_over_the_terrace_site_eV": 0.055, "nearest_neighbours_A": "2 Pt at 2.40, 1 Pt at 2.43", "distance_beyond_the_edge's_row_A": -1.5, "height_over_the_edge's_row_A": 1.9, "most_displaced_atom_of_the_slab": "Pt, by 0.11 Å", "adatom's_Bader_charge_e": 1.42, "adatom's_Hirshfeld_moment_muB": 0.0, "change_in_the_work_function_eV": -0.41, "atoms_around_the_adatom_A": "Al 0.00 0.00 0.00; Pt -1.46 -0.50 -1.83; Pt 1.47 -0.50 -1.83; Pt 0.00 1.87 -1.56; Pt 0.00 -2.77 -2.26; Pt -2.81 1.82 -1.60; Pt 2.81 1.82 -1.60; Pt 0.00 0.88 -4.02"}, "saddle of the descent by a hop": {"energy_over_the_terrace_site_eV": 0.45, "nearest_neighbours_A": "2 Pt at 2.34", "distance_beyond_the_edge's_row_A": 1.03, "height_over_the_edge's_row_A": 1.54, "most_displaced_atom_of_the_slab": "Pt, by 0.15 Å", "adatom's_Bader_charge_e": 1.27, "adatom's_Hirshfeld_moment_muB": 0.0, "change_in_the_work_function_eV": -0.38, "adatom's_rough_share_of_the_motion_along_the_path": 0.99, "atoms_around_the_adatom_A": "Al 0.00 0.00 0.00; Pt -1.52 -0.70 -1.64; Pt 1.52 -0.70 -1.64; Pt 0.00 0.78 -3.40; Pt 0.00 -2.96 -1.98; Pt -2.78 0.82 -3.46; Pt 2.78 0.82 -3.46"}, "saddle of the descent by exchange": {"energy_over_the_terrace_site_eV": 0.435, "nearest_neighbours_A": "1 Pt at 2.30, 2 Pt at 2.39", "distance_beyond_the_edge's_row_A": -0.92, "height_over_the_edge's_row_A": 1.37, "most_displaced_atom_of_the_slab": "Pt, by 0.95 Å, with its neighbours 1 Al at 2.30, 2 Pt at 2.59, 2 Pt at 2.86 Å", "adatom's_Bader_charge_e": 1.67, "adatom's_Hirshfeld_moment_muB": 0.0, "change_in_the_work_function_eV": -0.26, "adatom's_rough_share_of_the_motion_along_the_path": 0.41, "atoms_around_the_adatom_A": "Al 0.00 0.00 0.00; Pt 0.00 2.08 -0.99; Pt 1.47 -1.17 -1.47; Pt -1.48 -1.17 -1.47; Pt 2.71 1.19 -1.13; Pt -2.72 1.20 -1.13; Pt 0.00 0.27 -3.40; Pt 0.00 -3.43 -1.87"}, "site at the step's foot": {"energy_over_the_terrace_site_eV": -0.86, "nearest_neighbours_A": "1 Pt at 2.42, 2 Pt at 2.55, 2 Pt at 2.60", "distance_beyond_the_edge's_row_A": 2.35, "height_over_the_edge's_row_A": -0.13, "most_displaced_atom_of_the_slab": "Pt, by 0.24 Å", "adatom's_Bader_charge_e": 1.68, "adatom's_Hirshfeld_moment_muB": 0.0, "change_in_the_work_function_eV": -0.13, "atoms_around_the_adatom_A": "Al 0.00 0.00 0.00; Pt 0.00 -0.86 -2.26; Pt -1.38 1.51 -1.53; Pt 1.38 1.51 -1.53; Pt -1.38 -2.19 -0.24; Pt 1.38 -2.19 -0.24; Pt -2.80 -0.76 -2.05; Pt 2.80 -0.76 -2.05; Pt 0.00 3.83 -1.30"}, "saddle along the step's foot": {"energy_over_the_terrace_site_eV": -0.594, "nearest_neighbours_A": "1 Pt at 2.34, 1 Pt at 2.35, 2 Pt at 2.58", "distance_beyond_the_edge's_row_A": 2.27, "height_over_the_edge's_row_A": -0.15, "most_displaced_atom_of_the_slab": "Pt, by 0.17 Å", "adatom's_Bader_charge_e": 1.71, "adatom's_Hirshfeld_moment_muB": 0.0, "change_in_the_work_function_eV": -0.17, "adatom's_rough_share_of_the_motion_along_the_path": 0.88, "atoms_around_the_adatom_A": "Al 0.00 0.00 0.00; Pt 0.00 1.67 -1.64; Pt 0.00 -2.34 -0.11; Pt -1.41 -0.76 -2.03; Pt 1.42 -0.75 -2.02; Pt -2.79 -2.27 -0.21; Pt 2.80 -2.27 -0.21; Pt -2.78 1.60 -1.67; Pt 2.78 1.60 -1.67; Pt 0.00 -3.19 -2.64; Pt 0.00 0.35 -4.18"}}, "clean_surface": {"work_function_eV": {"PBEsol": 5.6, "r²SCAN+rVV10": 5.59, "RPBE": 5.34}, "largest_Hirshfeld_moment_of_an_atom_muB": {"PBEsol": 0.0, "r²SCAN+rVV10": 0.35, "RPBE": 0.0}}, "free_atom": {"moment_muB": {"PBEsol": 1.0, "r²SCAN+rVV10": 1.0, "RPBE": 1.0}}, "notes_on_the_results": {"doubts": ["For the site at the brink, saddle of the descent by exchange and clean slab, the program warned in RPBE that it couldn't rule out a lower magnetic state.", "The clean slab is magnetic in r²SCAN+rVV10 (up to 0.35 μB on an atom), but not in PBEsol and RPBE. That magnetism may be an error of the functional, which its values then carry."]}, "run_times": ["r²SCAN+rVV10 relaxation of a bulk metal in the DFT code (1 atoms): 10 s on 8 vCPUs (AMD EPYC).", "r²SCAN+rVV10 relaxation of a clean slab (96 atoms): 3,255 s on 16 vCPUs (AMD EPYC).", "PBEsol relaxation of a bulk metal in the DFT code (1 atoms): 7 s on 8 vCPUs (AMD EPYC).", "PBEsol relaxation of a clean slab, 2 runs (96 atoms): 137 to 415 s each on 16 vCPUs (AMD EPYC).", "search for sites and paths on the learned potential PET-MAD-S v1.6.0 (97 atoms): 535 s on 8 vCPUs (AMD EPYC).", "PBEsol single points that steer the search in the DFT code, 5 runs (97 atoms): 54 to 605 s each on 16 vCPUs (AMD EPYC, Intel Xeon).", "search for sites and paths on the learned potential PET-MAD-S v1.6.0, corrected to the DFT points so far, 3 runs (97 atoms): 303 to 798 s each on 8 vCPUs (AMD EPYC, Intel Xeon).", "PBEsol points that settle a minimum, and its search for lower states, in the DFT code, 4 runs (97 atoms): 558 to 678 s each on 16 vCPUs (AMD EPYC, Intel Xeon).", "PBEsol points that settle a saddle, and its search for lower states, in the DFT code, 5 runs (97 atoms): 503 to 1,741 s each on 16 vCPUs (AMD EPYC, Intel Xeon).", "PBEsol single point of a clean slab, with the search for lower states, in the DFT code (96 atoms): 382 s on 16 vCPUs (AMD EPYC).", "PBEsol states of a free atom in the DFT code (1 atoms): 65 s on 8 vCPUs (AMD EPYC).", "PBEsol single points for the adatom's vibrations in the DFT code, 6 runs (97 atoms): 252 to 485 s each on 16 vCPUs (AMD EPYC, Intel Xeon).", "r²SCAN+rVV10 single point of a clean slab, with the search for lower states, in the DFT code (96 atoms): 2,962 s on 16 vCPUs (AMD EPYC).", "r²SCAN+rVV10 states of a free atom in the DFT code (1 atoms): 332 s on 8 vCPUs (AMD EPYC).", "r²SCAN+rVV10 points that settle a minimum, and its search for lower states, in the DFT code, 3 runs (97 atoms): 1,117 to 2,235 s each on 32 vCPUs (Intel Xeon).", "r²SCAN+rVV10 points that settle a saddle, and its search for lower states, in the DFT code, 5 runs (97 atoms): 732 to 1,132 s each on 32 vCPUs (AMD EPYC).", "RPBE relaxation of a bulk metal in the DFT code (1 atoms): 8 s on 8 vCPUs (AMD EPYC).", "RPBE relaxation of a clean slab, 2 runs (96 atoms): 187 to 917 s each on 16 vCPUs (AMD EPYC).", "RPBE single point of a clean slab, with the search for lower states, in the DFT code (96 atoms): 1,098 s on 16 vCPUs (AMD EPYC).", "RPBE states of a free atom in the DFT code (1 atoms): 41 s on 8 vCPUs (AMD EPYC).", "RPBE points that settle a minimum, and its search for lower states, in the DFT code, 3 runs (97 atoms): 519 to 1,039 s each on 16 vCPUs (Intel Xeon).", "RPBE points that settle a saddle, and its search for lower states, in the DFT code, 5 runs (97 atoms): 519 to 5,242 s each on 16 vCPUs (AMD EPYC, Intel Xeon)."]}